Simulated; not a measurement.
{"formula": "AgZn2AlO4", "space_group": "I-42m", "property": "Raman spectrum", "method": {"name": "harmonic modes at Γ, from force constants, Born charges and Raman tensors by perturbation theory in r²SCAN, with Placzek's formula for a powder's areas at 532 nm and 300 K, off resonance", "program": "The DFT code, with our own scripts for the modes, their symmetries and their areas", "known_error": "In our tests on 40 insulators, half of 110 measured Raman lines were met within 1.4%, and nine in ten within 7%; the line of largest area was the one that is measured strongest in 8 of 10 crystals (whose spectra we took from memory), and no efficiency was set against a measured one."}, "notes": ["Strongest means of largest area. Widths aren't calculated, and a narrow line may stand taller.", "Only a few kinds of bond are examined in naming a mode's motion, so it may also stretch others.", "Stability away from Γ wasn't calculated.", "The remaining notes are on the crystal's structure and ground state.", "r²SCAN puts Cu's and Ag's filled d levels too high, so such a compound's gap is typically 0.8 to 1.5 eV too narrow, and can close."], "caution": "Some of these results are doubtful; see the notes after them.", "structure": {"cell": {"a": 4.816, "c": 8.355}, "sites": [["Ag", "2a", 0, 0, 0], ["Zn", "4d", 0, 0.5, 0.25], ["Al", "2b", 0, 0, 0.5], ["O", "8i", 0.2025, 0.2025, 0.3679]], "relaxed_in": "r²SCAN", "starting_structure": "a calculated one from the Alexandria database"}, "values": {"lines_allowed_by_symmetry": 14, "strongest_line_cm-1": 688, "strongest_line_percent_of_area": 52, "strongest_line_efficiency_1e-9_per_cm_per_sr": 98, "total_efficiency_1e-9_per_cm_per_sr": 190, "lines": [{"frequency_cm-1": 73, "symmetry": "E", "area_percent_of_strongest": 4, "kinetic_energy_and_motion": "Ag 55%, Zn 33%"}, {"frequency_cm-1": 80, "symmetry": "B2", "area_percent_of_strongest": 50, "kinetic_energy_and_motion": "Ag 66%, Zn 18%"}, {"frequency_cm-1": 132, "symmetry": "B1", "area_percent_of_strongest": "<1", "kinetic_energy_and_motion": "Zn 97%"}, {"frequency_cm-1": 195, "symmetry": "E", "area_percent_of_strongest": "<1", "kinetic_energy_and_motion": "Zn 88%"}, {"frequency_cm-1": 264, "symmetry": "B2", "area_percent_of_strongest": "<1", "kinetic_energy_and_motion": "O 49%, Zn 40%; shifts AlO₄ groups"}, {"frequency_cm-1": 273, "symmetry": "E", "area_percent_of_strongest": "<1", "kinetic_energy_and_motion": "O 47%, Al 24%, Zn 19%; shifts AlO₄ groups"}, {"frequency_cm-1": 354, "symmetry": "E", "area_percent_of_strongest": 2, "kinetic_energy_and_motion": "O 74%; turns AlO₄ groups"}, {"frequency_cm-1": 423, "symmetry": "A1", "area_percent_of_strongest": 22, "kinetic_energy_and_motion": "O 100%; bends AlO₄ groups"}, {"frequency_cm-1": 423, "symmetry": "B2", "area_percent_of_strongest": 7, "kinetic_energy_and_motion": "O 64%, Al 33%; bends AlO₄ groups"}, {"frequency_cm-1": 448, "symmetry": "B1", "area_percent_of_strongest": 4, "kinetic_energy_and_motion": "O 97%; bends AlO₄ groups"}, {"frequency_cm-1": 466, "symmetry": "E", "area_percent_of_strongest": "<1", "kinetic_energy_and_motion": "O 78%, Al 15%; bends AlO₄ groups"}, {"frequency_cm-1": 688, "symmetry": "A1", "area_percent_of_strongest": 100, "kinetic_energy_and_motion": "O 100%; stretches Al–O symmetrically"}, {"frequency_cm-1": 708, "symmetry": "E", "area_percent_of_strongest": 2, "kinetic_energy_and_motion": "O 64%, Al 36%; stretches Al–O antisymmetrically"}, {"frequency_cm-1": 733, "symmetry": "B2", "area_percent_of_strongest": 1, "kinetic_energy_and_motion": "O 59%, Al 41%; stretches Al–O antisymmetrically"}], "optical_modes_by_where_symmetry_allows_them": {"Raman": "2A1 + 2B1", "Raman and infrared": "4B2 + 6E", "neither Raman nor infrared": "A2"}, "mean_electronic_permittivity": 4.17}, "ground_state": {"method": "r²SCAN", "program": "dft", "energy_above_hull_meV_per_atom": 91, "magnetic_order": "none"}, "notes_on_the_results": {"notes": ["In the vibration at 688 cm⁻¹, with the largest move of an atom taken as 0.1 Å, the first-order changes of length include +0.10 Å for Al–O (1.77 Å long), −0.04 Å for Zn–O (1.99 Å long) and −0.04 Å for Ag–O (2.31 Å long).", "With a least direct gap of only 1.21 eV in r²SCAN, the Raman strengths are rough, and in our test a gap of 1.2 eV gave ZnO the wrong strongest line. They grow fast as a gap narrows, so any error in the gap shows in them, and a laser of 2.33 eV that is near the real gap, or above it, gives other strengths, by resonance.", "Polar modes are given at their transverse frequencies, with only the Raman area that is scattered within about 15 cm⁻¹ of those. Their longitudinal and oblique waves scatter at other frequencies, up to 795 cm⁻¹, and are left out of the lines, the total and the shares."]}, "run_times": {"this_property": ["r²SCAN DFPT Γ-point phonons, permittivity and Born charges with their ground state (8 atoms, 245 k-points, further k-points of its own for the field's response): 37 s on 16 vCPUs (AMD EPYC).", "r²SCAN DFPT Raman tensors and χ⁽²⁾ with their ground state (8 atoms, 5×5×5 k-mesh, 9×9×9 k-mesh for the density and further k-points of its own for the field's response): 1.8 min on 16 vCPUs (AMD EPYC).", "Together these used 39 vCPU-minutes."]}}